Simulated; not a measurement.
{"formula": "KAuSe", "space_group": "Cmcm", "property": "Seebeck coefficient against doping and temperature", "of": {"carriers": "electrons"}, "method": {"name": "Boltzmann equation at a constant relaxation time, on r²SCAN's bands with spin–orbit coupling and without rVV10", "program": "The DFT code and BoltzTraP2 26.3.1", "known_error": "In our only tests with gaps over 1 eV in r²SCAN, on three oxides and TiCoSb, whose gaps reach 2.2 eV, it fell short of all 14 measured coefficients, typically by a third."}, "notes": ["BoltzTraP2 interpolated the bands from 238 k-points that symmetry leaves distinct, and misses further points near the edges by about 1 meV.", "Each mass is that of one parabolic band with as many electrons and the same conductivity or Seebeck coefficient.", "The values without an axis are for grains of all orientations side by side.", "While one sign of carrier conducts, the coefficient depends on how the relaxation time changes with energy, and not on its length. The second set of values has scattering in proportion to the density of states, which in doped crystals missed measurements by more, nearly always falling short, and sometimes had the wrong sign.", "Doping only moves the Fermi level in the static crystal's bands, which is crude at 10²¹ per cm³. Phonon drag and polarons are left out, and whether the crystal can be so doped or so heated isn't calculated.", "The remaining notes are on the crystal's structure and ground state.", "The gap in r²SCAN+rVV10 is typically 20 to 30% too narrow, by our tests.", "With spin–orbit coupling a gap in r²SCAN+rVV10 is usually too narrow, so it needn't be nearer the real one than the gap without."], "values": {"net_doping_per_cm3": [1e+18, 1e+19, 1e+20, 1e+21], "seebeck_coefficient_microvolt_per_K": {"300 K": [-463, -270, -109, -46], "600 K": [-562, -366, -182, -92], "900 K": [-634, -437, -250, -132]}, "seebeck_coefficient_with_scattering_by_density_of_states_microvolt_per_K": {"300 K": [-401, -212, -80, 24], "600 K": [-507, -311, -136, 9], "900 K": [-561, -364, -175, -16]}, "seebeck_coefficient_by_axis_microvolt_per_K": {"a": {"300 K": [-455, -262, -106, -55], "600 K": [-562, -366, -187, -107], "900 K": [-645, -448, -263, -146]}, "b": {"300 K": [-453, -262, -117, -49], "600 K": [-571, -376, -197, -101], "900 K": [-652, -456, -269, -144]}, "c": {"300 K": [-470, -276, -106, -41], "600 K": [-558, -361, -174, -81], "900 K": [-622, -424, -236, -118]}}, "conductivity_over_relaxation_time_1e18_per_ohm_m_s": {"300 K": [0.054, 0.53, 4.6, 39], "600 K": [0.047, 0.47, 4.5, 38], "900 K": [0.043, 0.43, 4.2, 36]}, "conductivity_over_relaxation_time_by_axis_1e18_per_ohm_m_s": {"a": {"300 K": [0.026, 0.26, 2.1, 21], "600 K": [0.022, 0.22, 2.1, 21], "900 K": [0.021, 0.21, 2.0, 20]}, "b": {"300 K": [0.042, 0.4, 3.3, 38], "600 K": [0.036, 0.36, 3.5, 37], "900 K": [0.036, 0.36, 3.5, 35]}, "c": {"300 K": [0.094, 0.93, 8.5, 59], "600 K": [0.084, 0.83, 7.8, 56], "900 K": [0.074, 0.74, 7.0, 52]}}, "fermi_level_above_the_conduction_band_bottom_eV": {"300 K": [-0.08, -0.01, 0.08, 0.37], "600 K": [-0.21, -0.09, 0.06, 0.33], "900 K": [-0.37, -0.19, 0.01, 0.3]}, "conductivity_mass_in_electron_masses": {"300 K": [0.52, 0.53, 0.61, 0.71], "600 K": [0.6, 0.6, 0.63, 0.74], "900 K": [0.65, 0.65, 0.67, 0.79]}, "seebeck_mass_in_electron_masses": {"300 K": [0.79, 0.8, 0.86, 1.5], "600 K": [0.85, 0.86, 0.89, 1.6], "900 K": [0.99, 0.99, 1.0, 1.7]}, "highest_power_factor_over_relaxation_time_1e10_W_per_m_K2_s": {"300 K": 8.3, "600 K": 32, "900 K": 62}, "doping_at_that_power_factor_per_cm3": {"300 K": 1e+21, "600 K": 1e+21, "900 K": 1e+21}, "seebeck_coefficient_at_that_power_factor_microvolt_per_K": {"300 K": -46, "600 K": -92, "900 K": -132}, "with_a_coefficient_of_at_least_100_microvolt_per_K": {"highest_power_factor_over_relaxation_time_1e10_W_per_m_K2_s": {"300 K": 5.6, "600 K": 19}, "doping_at_that_power_factor_per_cm3": {"300 K": 6e+19, "600 K": 5e+20}, "seebeck_coefficient_at_that_power_factor_microvolt_per_K": {"300 K": -136, "600 K": -100}}, "gap_of_these_bands_eV": 2.11}, "structure": {"cell": {"a": 6.413, "b": 8.099, "c": 6.593}, "sites": [["K", "4c", 0, 0.3641, 0.25], ["Au", "4a", 0, 0, 0], ["Se", "4c", 0, 0.7785, 0.25]], "relaxed_in": "r²SCAN+rVV10", "starting_structure": "a measured one from the Crystallography Open Database"}, "ground_state": {"method": "r²SCAN+rVV10", "program": "dft", "energy_above_hull_meV_per_atom": 0, "magnetic_order": "none"}, "notes_on_the_results": {"notes": ["The bands have a gap of 2.11 eV, against a gap of 2.23 eV without spin–orbit coupling.", "Within 0.3 eV of their bottom, the conduction bands have minima at a point near k = (0, 0.14, 0) (2 valleys) and at a point near k = (0.11, 0, 0) (2 valleys, 0.24 eV higher). Here k is in the reciprocal axes of the conventional cell. Valleys with a barrier of under 15 meV between them count as one.", "The highest power factor is sought among the dopings of 10¹⁷ to 10²¹ per cm³ that give the coefficient the carriers' own sign, and leave the Fermi level within 0.5 eV of the gap. At 300, 600 and 900 K it is still rising at one of those limits. At 300 and 600 K its coefficient is under 100 μV/K in size, so the carriers' own conduction of heat would leave a poor thermoelectric."]}, "run_times": {"this_property": ["r²SCAN single point, 2 runs (6 atoms): 7 s (60 k-points) and 9 s (216 k-points) on 4 vCPUs (AMD EPYC).", "r²SCAN single point with band energies, 3 runs (6 atoms, 60 k-points): from 7 s (bands at 16 k-points) to 11 s (bands at 76 k-points) on 4 vCPUs (AMD EPYC), summing to 26 s.", "r²SCAN+SOC single point with band energies, 3 runs (6 atoms, 60 k-points): from 10 s (bands at 50 k-points) to 23 s (bands at 154 k-points) on 16 vCPUs (AMD EPYC), summing to 46 s.", "BoltzTraP2, band interpolation and Boltzmann transport (6 atoms, 5 bands, 238 irreducible k-points): 4 s on 4 vCPUs (AMD EPYC).", "BoltzTraP2, band interpolation and search for valleys (6 atoms, 5 bands, 238 irreducible k-points): 2 s on 4 vCPUs (Intel Xeon).", "Together these used 15 vCPU-minutes."]}}